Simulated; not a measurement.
{"step": "CH3Cl* → CH3* + Cl*", "face": "CoSi₂(110)", "about": "Part of a network of reactions for the thermal atomic layer deposition of CoSi2 on itself. The slab was cut from the crystal at rev-vdW-DF2's lattice (a = 5.349 Å), and is 7.6 Å thick, with its lowest 60% of atoms held and Co and Si outermost. In rev-vdW-DF2 its surface energy is 16% above that of the lowest face that was tried, (111), at chemical potentials midway between those of the film's equilibria with its two neighbouring solids. In rev-vdW-DF2's tests of this slab with Cl, CO and an adatom, a finer k-mesh than the energies' moved an energy of adsorption by up to 0.03 eV (1.8%), a wider cell (where the site was the same) by 0.02 eV (1.3%), and more held layers by 0.03 eV (1.8%), where the percentages are of those energies' mean size.", "method": "Plane-wave PAW DFT in our DFT code. rev-vdW-DF2 made the structures and vibrations, from starts that learned potentials proposed, and r²SCAN+rVV10, optB88-vdW and RPBE are single points on those structures. optB88-vdW is close kin to rev-vdW-DF2, so their agreement shows little, and RPBE has no dispersion, so it binds large fragments too weakly. A star marks what is adsorbed. Each fragment is alone in its cell on a clean face, where a film that grows is crowded and rough. Energies are electronic, with no zero-point energy unless they say so. The slab is Co30Si60, with its lowest 54 atoms held, in a cell of 1.21 nm² by 25 Å, with a dipole correction. Its k-mesh is 2×2 shifted for structures and 3×3 shifted for energies, which are extrapolated from a Gaussian smearing of 0.2 eV. Each energy had a search for lower electronic states. rev-vdW-DF2's also tested for a magnet, and the other methods have spin only where it found one. Wavenumbers are with the slab held still, so by the reduced mass the stretch of a bond to one of its atoms is too low, by up to about half where that atom is much the lighter. Reactants and products are each at their lowest found, and apart, from runs that aren't among those timed here. Free molecules and solids were relaxed in rev-vdW-DF2 too, in cells and meshes of their own, and each method has one cutoff for them and the slab. Atoms count as bonded within 1.22 times the sum of their covalent radii plus 0.1 Å, and hollows of different stacking aren't told apart.", "search": "The learned potential PET-MAD began 18 scans and 40 guesses with the bonds half made, and refined the lowest, which it also tried at 24 other places. Another learned potential climbed from 32 copies of the lowest tops. DFT tried 3 of the lowest paths, and a lower one may exist. Moves between sites and conformers are taken to be faster than the step. One calculator jumped between all these structures, which is the likely cause of any warning on its trajectory's energy.", "known_errors": ["Against 15 barriers of small molecules on Ru, Rh, Ir and NiAl, derived from measurements (three are those of functionals that match molecular beams, one of them RPBE), the mean absolute error was 0.41 eV (46% of the mean size) in rev-vdW-DF2, 0.50 (55%) in r²SCAN+rVV10, 0.35 (39%) in optB88-vdW and 0.16 (18%) in RPBE. On average rev-vdW-DF2 put the 7 from the gas 0.56 eV (77%) too low, the 5 splittings on the surface 0.29 eV (31%) too low and the 3 recombinations 0.28 eV (22%) too high. In rev-vdW-DF2, 29 differences between them of over 0.2 eV (0.87 on average) were 58% off, and 86% had the right sign. So rev-vdW-DF2 missed our pass mark (0.2 eV and 25%, with differences under 50% off and 85% right in sign). RPBE met it. Trends between faces are barely tested. No measured case had a halogen, a precursor or a large ligand, or was on Mo or a silicide.", "A random 162 steps were searched again on PET-MAD alone, about three times as hard and from another seed. In rev-vdW-DF2 its top was over 0.1 eV lower (about 14% of a typical barrier) in 24, and that much higher in 11. Only 10 of the lower ones were converged saddles that lead to the products, and those were at most 0.5 eV lower.", "As a test of the program alone, VASP made r²SCAN+rVV10 single points on the same structures for 1099 steps of smaller fragments without spin. Its barriers differed from our DFT code's by a mean 0.004 eV (0.6% of their mean size), and by at most 0.03."], "outcome": "The top is a saddle that was converged on DFT's forces, with a negative curvature along its mode. DFT relaxations from its two sides gave the structures before and after it. Those could stop at 0.05 eV/Å, so either may be a shelf and no true minimum.", "top_above_the_reactants_eV": {"rev-vdW-DF2": 1.11, "r²SCAN+rVV10": 1.02, "optB88-vdW": 1.09, "RPBE": 1.22, "range": "0.20 eV, 18% of their mean size (0.09 eV without RPBE)"}, "top_above_the_free_molecule_eV": {"rev-vdW-DF2": 0.56, "r²SCAN+rVV10": 0.4, "optB88-vdW": 0.5, "RPBE": 1.19, "range": "0.79 eV, 119% of their mean size (0.16 eV without RPBE)", "signs": "agree"}, "reaction_energy_eV": {"rev-vdW-DF2": -1.23, "r²SCAN+rVV10": -1.44, "optB88-vdW": -1.24, "RPBE": -1.06, "range": "0.38 eV, 31% of their mean size (0.21 eV without RPBE)", "signs": "agree"}, "rates": {"about": "By transition-state theory, at kT/h over the highest in free energy of the top and the two sides, with no tunnelling, diffusion or count of equivalent paths. Where two fragments meet, a constant is per site, and is to be multiplied by both coverages. The adsorbate's atoms vibrate harmonically on a rigid slab, with imaginary modes and those under 50 cm⁻¹ raised to that, which understates the entropy of what is loosely bound.", "°C": [200, 300, 400], "forward": {"rev-vdW-DF2_zero_point_change_to_the_top_eV": -0.11, "rev-vdW-DF2_prefactor_over_the_top_at_300_°C_per_s": "8.1e+12", "log10_rate_constant_per_s": {"rev-vdW-DF2": [2.2, 4.1, 5.5], "r²SCAN+rVV10": [3.1, 4.9, 6.1], "optB88-vdW": [2.4, 4.3, 5.6], "RPBE": [1.0, 3.2, 4.7], "range": [2.1, 1.7, 1.4], "range_without_RPBE": [0.9, 0.8, 0.6]}}, "backward": {"rev-vdW-DF2_zero_point_change_to_the_top_eV": -0.07, "rev-vdW-DF2_prefactor_over_the_top_at_300_°C_per_s": "7.2e+13", "log10_rate_constant_per_s": {"rev-vdW-DF2": [-10.5, -6.1, -3.1], "r²SCAN+rVV10": [-11.8, -7.2, -4.0], "optB88-vdW": [-10.3, -6.0, -3.0], "RPBE": [-9.8, -5.6, -2.6], "range": [2.0, 1.6, 1.4], "range_without_RPBE": [1.5, 1.2, 1.0]}}, "from_the_gas": {"about": "Of an ideal gas that is trapped at every collision, and then either leaves or takes this step, on 15 sites a nm².", "collisions_per_site_and_s_at_10_Pa": [11000.0, 10000.0, 9500.0], "log10_chance_per_collision": {"rev-vdW-DF2": [-7.8, -6.7, -5.8], "r²SCAN+rVV10": [-6.1, -5.3, -4.6], "optB88-vdW": [-7.1, -6.1, -5.3], "RPBE": [-14.5, -12.2, -10.6], "range": [8.4, 6.9, 6.0], "range_without_RPBE": [1.7, 1.4, 1.2]}}}, "in_rev-vdW-DF2": {"apart": {"CH3Cl*": "Cl to 1 Co", "CH3*": "C to 1 Si", "Cl*": "Cl to 1 Co and 1 Si"}, "along_the_path": {"before": {"eV_against_the_top_on_the_structures_mesh": -1.09, "parting_C1–Cl5_Å": 1.81, "bonded": "Cl to 1 Co"}, "top": {"eV_against_the_top_on_the_structures_mesh": 0.0, "parting_C1–Cl5_Å": 2.48, "bonded": "Cl to 1 Co and 1 Si"}, "after": {"eV_against_the_top_on_the_structures_mesh": -2.48, "parting_C1–Cl5_Å": 3.35, "bonded": "C to 1 Si; Cl to 1 Co and 1 Si"}}, "at_the_top": {"bonds_to_the_slab_Å": {"Cl5–Co(s)": [2.31], "Cl5–Si(s)": [2.46]}, "own_bonds_Å": {"C1–H2": 1.09, "C1–H3": 1.09, "C1–H4": 1.09}, "bader_charge_e": -0.42, "bader_charges_e": {"C1": -0.09, "H2": 0.06, "H3": 0.06, "H4": 0.04, "Cl5": -0.48}, "work_function_eV": {"clean": 5.09, "with_it": 4.85}, "d_band_centre_of_the_bonded_atoms_when_clean_eV": -1.17, "moment_of_the_cell_μB": 0.53, "largest_move_of_a_slab_atom_Å": 0.2, "wavenumbers_cm-1": "283i 59 70 89 106 161 205 487 562 868 1357 1370 3014 3175 3187", "structure_Å": "C1 0.00 0.00 3.01; H2 -0.87 -0.64 3.16; H3 0.19 0.78 3.74; H4 0.87 -0.44 2.52; Cl5 -1.15 1.82 1.76; Co(s) -2.38 0.95 0.01; Si(s) -1.93 3.29 -0.05"}}, "notes": ["The top's structure and vibrations were found without spin. Its single point has spin, which lowers it by 0.02 eV in rev-vdW-DF2.", "No barrier was sought between the gas and its adsorbed state."], "run_times": ["a search for a fragment's poses with the learned potential PET-MAD (95 atoms): 277 s on 16 vCPUs (AMD EPYC).", "a search for a step's saddles with the learned potential PET-MAD (95 atoms): 1,650 s on 16 vCPUs (Intel Xeon).", "rev-vdW-DF2 search for a saddle and its ends in our DFT code, with the learned potential PET-MAD choosing the steps, 2 runs (95 atoms): 755 to 894 s each on 16 vCPUs (AMD EPYC, Intel Xeon).", "rev-vdW-DF2 relaxation of a slab in our DFT code (90 atoms): 25 s on 16 vCPUs (AMD EPYC).", "rev-vdW-DF2 single point on a slab in our DFT code, with a search for lower electronic states, 3 runs (90 to 95 atoms): 59 to 508 s each on 16 vCPUs (AMD EPYC, Intel Xeon).", "r²SCAN+rVV10 single point on a slab in our DFT code, with a search for lower electronic states, 2 runs (90 to 95 atoms): 132 to 235 s each on 16 vCPUs (AMD EPYC).", "optB88-vdW single point on a slab in our DFT code, with a search for lower electronic states, 2 runs (90 to 95 atoms): 154 to 524 s each on 16 vCPUs (Intel Xeon).", "RPBE single point on a slab in our DFT code, with a search for lower electronic states, 2 runs (90 to 95 atoms): 38 to 147 s each on 16 vCPUs (AMD EPYC).", "searches for saddles and their ends with a learned potential, and not DFT (95 atoms): 27 s on one shared H100.", "rev-vdW-DF2 force constants of an adsorbate by finite differences in our DFT code (95 atoms): 688 s on 16 vCPUs (Intel Xeon)."]}